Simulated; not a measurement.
{"formula": "Na3Sm2BiS6", "space_group": "C2/m", "property": "electric field gradients and quadrupole couplings", "method": {"name": "r²SCAN", "program": "our DFT code", "known_error": "In our tests on 74 crystals, 83 quadrupole couplings of various elements lay typically 10% from the measured ones, and within 25% four times in five, though small ones can be far off."}, "notes": ["The gradients are for atoms at rest. Vzz is the tensor's principal value of largest size. A coupling is the size of eQVzz/h, for the isotope's tabulated quadrupole moment Q (Stone, IAEA, INDC(NDS)-0833, 2021, and for Bi arXiv:2503.19488). A site's number counts its element's sites in the structure's order. The gradients are calculated with harder PAW data than usual, which can change the gradients at elements other than Bi by about a tenth.", "Spin–orbit coupling is left out, which can move the gradients at and beside Bi. In our tests it moved some heavy elements' by next to nothing, and Bi's in Bi₂Se₃ by over half.", "Any hyperfine field from the 4f moments of Sm is left out.", "The remaining notes are on the crystal's structure and ground state.", "Sm is calculated as trivalent, with its 4f electrons held in the core, so their moment and levels are left out. Its PAW file is pslibrary's, regenerated with an added f projector that was set by agreement with VASP.", "Sm's empty 4f level may really lie below the conduction band, and narrow the gap.", "Without spin–orbit coupling, the gap in r²SCAN of a compound of Pb, Bi or Po can be far wider than the real one, as it is in PbTe and Bi₂Te₃.", "With spin–orbit coupling a gap in r²SCAN is usually too narrow, so it needn't be nearer the real one than the gap without.", "The ground state's values with spin–orbit coupling are our DFT code's without it, plus the changes that VASP finds in r²SCAN, since our DFT code can't add it with our PAW files that hold 4f electrons in the core."], "caution": "Some of these results are doubtful; see the notes after them.", "structure": {"cell": {"a": 7.035, "b": 12.186, "c": 7.054, "beta": 109.4}, "sites": [["Na", "2a", 0, 0, 0], ["Na", "4g", 0, 0.3365, 0], ["Sm", "4h", 0, 0.167, 0.5], ["Bi", "2d", 0, 0.5, 0.5], ["S", "4i", 0.2423, 0, 0.7341], ["S", "8j", 0.2459, 0.3323, 0.7346]], "relaxed_in": "r²SCAN", "starting_structure": "a calculated one from the Alexandria database"}, "values": {"sites": {"Na1": {"Vzz_1e21_V_per_m2": 0.102, "asymmetry": 0.47, "isotope": "23Na", "quadrupole_coupling_size_MHz": 0.257, "highest_NQR_line_MHz": 0.133}, "Na2": {"Vzz_1e21_V_per_m2": -0.069, "asymmetry": 0.93, "isotope": "23Na", "quadrupole_coupling_size_MHz": 0.173, "highest_NQR_line_MHz": 0.098}, "Sm": {"Vzz_1e21_V_per_m2": null}, "Bi": {"Vzz_1e21_V_per_m2": -3.5, "asymmetry": 0.1, "Vzz_axis": "at 55° to its shortest bond (to S)", "isotope": "209Bi", "quadrupole_coupling_size_MHz": 35.8, "highest_NQR_line_MHz": 5.96}, "S1": {"Vzz_1e21_V_per_m2": 5.69, "asymmetry": 0.04, "isotope": "33S", "quadrupole_coupling_size_MHz": 9.55, "highest_NQR_line_MHz": 4.77}, "S2": {"Vzz_1e21_V_per_m2": 5.74, "asymmetry": 0.04, "isotope": "33S", "quadrupole_coupling_size_MHz": 9.64, "highest_NQR_line_MHz": 4.82}}}, "ground_state": {"method": "r²SCAN", "program": "our DFT code", "energy_above_hull_meV_per_atom": 0, "magnetic_order_without_4f_moments": "none"}, "notes_on_the_results": {"notes": ["In 10²¹ V/m², Vzz comes out as +2.9 (asymmetry 0.00) at Sm. That isn't given as a value, since the 4f electrons are frozen as a round shell, which leaves out their own gradient.", "By Löwdin's projections, Bi's p orbital along the axis of Vzz holds 0.72 electrons, and the two across it 0.69 each on average. These counts move charge from anions to cations, so they compare only between sites with like neighbours, and to about 0.03 electron. In our tests an imbalance of under 0.2 electron followed the gradient poorly.", "Where the asymmetry is near 1, Vzz's sign and axis say little.", "The remaining notes are on the crystal's structure and ground state.", "The ground state's band edges weren't searched for again with spin–orbit coupling, so its gap with that may be too wide."]}, "run_times": {"this_property": ["Our DFT code, r²SCAN single point with electric field gradients (12 atoms, 135 k-points, 800 eV cutoff): 47 s on 4 vCPUs (Intel Xeon).", "Our DFT code, r²SCAN single point (12 atoms, 135 k-points): 31 s on 4 vCPUs (Intel Xeon).", "Together these used 5.2 vCPU-minutes."]}}